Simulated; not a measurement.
{"formula": "Ag2S", "space_group": "Cmcm", "property": "orbital make-up of the electronic states", "method": {"name": "r²SCAN, with Löwdin's projections of the states", "program": "our DFT code", "known_error": "In our tests on 61 crystals, our DFT code and VASP agreed within 0.05 eV on a centre and 1 point on a share nine times in ten, but another choice of orbitals often changes a share by 10 to 60% of itself, and typically moves a centre by 0.1 eV, or by 0.3 for an early metal's d and 0.7 for a metal's p."}, "notes": ["Our DFT code projects the states on free atoms' orbitals, made orthogonal by Löwdin's method, and our own script averages over energy, so counts and shares are approximate.", "A shell's centre is the mean energy of the middle 80% of its filled states, over all its element's atoms, and its marks are the means around their 10% and 90% points. Its count includes its share of the bonds, so a formally empty shell has one too.", "Energies are from the valence-band top, and states are counted down to −12 eV, or −17 for S 3p. A shell may have gaps between its marks, so its centre is a mean and needn't be a level. Weight in a distant band can pull a mark far out, and the centre too.", "The shares of the highest filled and the lowest empty state are means over any states that are degenerate with them. Those within 0.3 eV can differ, since a flatter band nearby can outweigh that state.", "The remaining notes are on the crystal's structure and ground state.", "r²SCAN puts Cu's and Ag's filled d levels too high, so such a compound's gap is typically 0.6 to 1.1 eV too narrow, and can close."], "caution": "Some of these results are doubtful; see the notes after them.", "values": {"filled_shells": {"Ag 4d": {"electrons_per_atom": 9.8, "centre_eV": -3.54, "lower_mark_eV": -4.9, "upper_mark_eV": -2.1}, "S 3p": {"electrons_per_atom": 4.9, "centre_eV": -3.08, "lower_mark_eV": -5.6, "upper_mark_eV": -0.5}}, "shares_within_0.3_eV_of_the_valence_band_top_percent": {"S 3p": 56, "Ag 4d": 35, "the rest": 9}, "shares_within_0.3_eV_of_the_conduction_band_bottom_percent": {"S 3p": 16, "Ag 4d": 13, "the rest": 71}, "shares_of_the_highest_filled_state_percent": {"S 3p": 57, "Ag 4d": 37, "the rest": 6}, "shares_of_the_lowest_empty_state_percent": {"Ag 4d": 10, "S 3p": 9, "the rest": 82}}, "structure": {"cell": {"a": 4.761, "b": 6.962, "c": 7.379}, "sites": [["Ag", "4a", 0, 0, 0], ["Ag", "4c", 0, 0.3869, 0.25], ["S", "4c", 0, 0.775, 0.25]], "relaxed_in": "r²SCAN", "starting_structure": "a calculated one from the Materials Project"}, "ground_state": {"method": "r²SCAN", "program": "our DFT code", "energy_above_hull_meV_per_atom": 0, "magnetic_order": "none"}, "notes_on_the_results": {"notes": ["The rest of the states lies in shells that aren't named, such as most elements' outer s, or in no orbital, as between the atoms. At the conduction-band bottom it is so large that the named shells are a poor description. Most metals' empty p shells aren't projected on, so their neighbours' counts and shares take in part of that weight.", "The remaining notes are on the crystal's structure and ground state.", "The crystal's relaxation began in space group P2_1/c with 12 atoms in the primitive cell, and ended within 0.03 Å of the higher symmetry of space group Cmcm.", "Only estimates put some other structures of this formula higher, so one may still be lower. They rest partly on a stored DFT result in our DFT code's r²SCAN+rVV10, shifted by a fit to the scale of our DFT code's r²SCAN, and partly on a structure that a learned potential relaxed, and DFT didn't."]}, "run_times": {"this_property": ["Our DFT code, r²SCAN single point with density of states (6 atoms, 196 k-points, 1,568-point k-mesh for the density of states): 8 s on 16 vCPUs (AMD EPYC)."]}}